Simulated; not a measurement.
{"formula": "CaCo2O4", "space_group": "I4_1/a", "property": "magnetic ground state among collinear orders", "method": {"name": "r²SCAN+U (U = 2.3 eV on Co)", "program": "dft", "known_error": "On oxides and halides with a U in our tests, it told rightly whether a magnet has a net moment or is an antiferromagnet in 158 of 184, missed measured ordered moments by 0.3 μB on average, and gave an order to 10 of 11 that really have none. Its competing phases and elements may have used any of our builds. Put on one zero, their energies agreed within 0.13 meV per atom in nine of ten, but about one magnetic run in fifty ended in another state."}, "notes": ["The moments are spins alone, and a site's is that within a sphere whose radius is about 0.4 of its atom's shortest bond.", "In our tests on oxides, the gap in r²SCAN with a U missed measured ones by 0.5 eV on average, and was about as often too wide as too narrow."], "caution": "Some of these results are doubtful; see the notes after them.", "structure": {"origin_choice": 2, "cell": {"a": 5.696, "c": 9.538}, "sites": [["Ca", "4a", 0, 0.25, 0.125], ["Co", "8d", 0, 0, 0.5], ["O", "16f", 0.1335, 0.0246, 0.3217]], "relaxed_in": "r²SCAN+U (U = 2.3 eV on Co)", "starting_structure": "a calculated one from the Materials Project"}, "values": {"magnetic_order": "antiferromagnetic", "kind_of_order_is_decided_in_this_method": true, "net_moment_μB_per_formula_unit": 0.0, "site_moments_μB": {"Co": [1.79, -1.79], "O": [0.05, -0.05]}, "list_of_orders": [{"order": "the ground state's order (spins opposed in none of the Co–Co pairs at 2.85 Å, all at 3.12 Å and none at 5.55 Å)", "energy_meV_per_magnetic_atom": -30}, {"order": "spins opposed in half of the Co–Co pairs at 2.85 Å, 3/4 at 3.12 Å and half at 5.55 Å", "energy_meV_per_magnetic_atom": -23}, {"order": "spins opposed in all of the Co–Co pairs at 2.85 Å, half at 3.12 Å and none at 5.55 Å", "energy_meV_per_magnetic_atom": -17.0}, {"order": "spins opposed in all of the Co–Co pairs at 2.85 Å, half at 3.12 Å and all at 5.55 Å", "energy_meV_per_magnetic_atom": -16.5}, {"order": "parallel spins", "energy_meV_per_magnetic_atom": 0}]}, "ground_state": {"method": "r²SCAN+U", "program": "dft", "energy_above_hull_meV_per_atom": 103}, "notes_on_the_results": {"notes": ["By their coarse meshes of k-points, the list's energies can be several meV off.", "The crystal lies 103 meV per atom above another structure of this formula, one from the Materials Project in space group Pmmn.", "Another structure of this formula, one from the Materials Project in space group Pnma, lies 64 meV per atom below the crystal.", "Spins are parallel out to 2.85 Å, and opposed in all of the Co–Co pairs at 3.12 Å. The spins form alternating (001) layers, 2.4 Å apart.", "This is the lowest state found from 14 collinear starts. The list's distances and energies, per Co, are from rougher runs with fewer k-points, on the structure relaxed from parallel spins. With the two compared states relaxed and with the full k-points, this state lies 31 meV per Co below parallel spins. The list leaves out further states, from −16.1 up.", "The electrons with a U may settle in several states, and this is the lowest that a search found in this cell."]}}